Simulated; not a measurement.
{"kind": "the pinning of a ferroelectric domain wall by a point defect", "material": "AlN", "phase": "wurtzite (P6₃mc), whose non-polar parent has flat hexagonal layers. That phase is assumed, and needn't be the stable one, nor switch in practice", "condition": "on its own relaxed lattice", "wall": "180° wall on (11-20), the armchair inversion boundary", "defect": "a vacancy of N, with a charge of +1", "site": "at (0.667, 0.333, 0) of the non-polar parent's cell", "method": "Plane-wave PAW DFT at 0 K, with no applied field and no zero-point energy, in our DFT code, whose builds are named with the runs below. The main method is r²SCAN+rVV10, on whose forces the structures were relaxed. The periodic cell has 240 sites and two walls, and is 23 Å long. Its vectors are held at the clean cell's, midway through a step. The defect repeats every 9.9 Å along the wall, one to 107 Å², and every energy is for that area. A uniform background balances its charge, with no correction. Its images make a charged sheet, whose field can attract a wall that is more polarisable than a domain. One wall was put at 6 places, 1.6 Å apart. At each, the defect began on its own site, wherever the switching had carried that, and its diffusion wasn't searched. Deep in a domain the defect lies 7.0 Å or more from either wall. Each time DFT relaxed it, the learned potential PET-MAD then relaxed 11 shaken copies, and DFT tried the lowest other forms that it found, and those from the wall's other places, if any. A wall's stated distance leaves out any slide or lean of under a fifth of a step. At its lowest place, the host's moves and any empty site count from a clean cell whose wall lies only about there, which can shift them by 0.1 Å or more. A climbing elastic band joins each place to the next. It began on the clean wall's path, and on another too where PET-MAD found a lower one from other orders of the moving rows. The wall was held flat, so that all the rows of atoms in one plane reverse together, and PET-MAD proposed the band's steps. A wall that moves row by row meets lower barriers. The values in r²SCAN, PBEsol, LDA and HSE06 are single points on the main method's structures, stretched to each one's own lattice, which tend to agree better than separate relaxations would. Our DFT code's energies are on a shifted 2×2×1 k-mesh, at a cutoff of 540 eV (510 in HSE06). Its search for lower electronic states was on for each of those points. They began as closed shells, and all of the main method's were also tested with spin.", "numerical_checks": "For 55 cases in AlN, GaN and ZnO, a cell of 1.5 or 2 times the area, with longer columns, changed 54 bindings by 0.012 eV on average (7% of their mean size, and 0.15 eV at most, though some under 0.04 eV rose by half or more), and one by 0.22 eV, or 46% (GaN's N vacancy with a charge of +3, which took another form in the wider cell). But the barrier through the defect, less the clean wall's, fell in 46 of the 47 that have one, on average by about 100% of its mean size, and in nine enough to change its sign. For three defects in PbTiO₃, at 2.25 times the area, those two changes were 27% and 87%. For six at HfO₂'s Pbca wall, at twice the area, they were 7% and 104%, and for a charged vacancy the second changed sign. At another of HfO₂'s (010) walls three bindings fell by 8 to 38%, most for a charged vacancy that had held the wall partway through a step. So barriers, and such bindings, hold only for the cell that is named. Other walls of fluorites, and the niobates, hadn't been compared so. In 16 cases VASP's bindings on the same structures differed by 4% on average. Three times as many shaken copies changed none of 15 defects in AlN, HfO₂ and PbTiO₃ by over 1 meV, but shakes can miss a lower form altogether. Only fluorites can have had such starts, and the method says if they did. ", "series": ["The 180° wall on (11-20), the armchair inversion boundary, in AlN, on its own relaxed lattice, with a defect at (0.667, 0.333, 0) of the non-polar parent's cell, in a supercell of 240 sites, changing the defect"], "lab_check": "No measured barrier or binding energy was found, nor any directly measured wall energy, so those are unchecked. The main method met five of six marks on walls' structure and gap, which were set beforehand. At GaN's (10-10) wall one domain's Ga layers lie 7.5 pm along c from the other's N layers, against a measured 8 ± 1 (7% less), and the wall expands by 4.7 pm, against 0 ± 4, which is the miss (1.7% of the planes' spacing; Labat et al., doi:10.1021/acsnano.5b03857). That plane is lower than (11-20), as is seen. The gap there is unchanged within 0.4%, where luminescence suggests a fall of 0.55% (arXiv:1607.04036). That met its mark only barely, so small changes of a gap shouldn't be trusted. In GaN with 31% Sc, the steps between facing columns are 2% larger for the metals, and 15% smaller for N, than those imaged in a film that its authors modelled at that share (arXiv:2312.08645).", "frame": "The wall lies in the xy plane, with the domain A above it and B below, and a step moves it upwards, so that B grows. From the non-polar parent, A's cations are shifted against its anions towards +x, and B's towards −x, and at a 90° wall both towards +z as well. A row is a line of atoms along x.", "meanings": "The binding energy is how far the lowest of the wall's places lies below the defect deep in the domain that it prefers. It's about zero or negative for a defect that repels the wall. The highest climb is the largest rise from any place to a later one as the wall passes, where steps beyond those calculated are taken to have the clean barrier.", "binding_energy_eV": {"r²SCAN+rVV10": 0.225, "r²SCAN": 0.217, "PBEsol": 0.203, "LDA": 0.212, "HSE06": 0.206}, "energy_deep_in_B_less_that_deep_in_A_eV": {"r²SCAN+rVV10": 0.0, "r²SCAN": 0.0, "PBEsol": 0.0, "LDA": 0.0, "HSE06": 0.0}, "clean_wall's_barrier_eV": {"r²SCAN+rVV10": 2.042, "r²SCAN": 2.048, "PBEsol": 1.873, "LDA": 1.946, "HSE06": 2.017}, "barrier_of_the_step_through_the_defect_upwards_and_downwards_eV": {"r²SCAN+rVV10": [1.827, 1.827], "r²SCAN": [1.838, 1.838], "PBEsol": [1.669, 1.669], "LDA": [1.735, 1.735], "HSE06": [1.814, 1.813]}, "highest_climb_to_pass_the_defect_upwards_and_downwards_eV": {"r²SCAN+rVV10": [2.304, 2.282], "r²SCAN": [2.305, 2.28], "PBEsol": [2.107, 2.091], "LDA": [2.188, 2.172], "HSE06": [2.264, 2.236]}, "agreement": "The methods agree on the sign of the defect's binding energy to the wall, and span 10% of the largest value. The methods agree on the sign of the barrier of the step through the defect, as the mean of its two directions, less the clean wall's, and span 6% of the largest value. The methods agree on the sign of the highest climb to pass the defect, in the harder direction, less the clean wall's barrier, and span 11% of the largest value.", "as_the_wall_passes": {"states": ["defect deep in A", "wall 3.9 Å below the defect", "top of band 1", "wall 2.3 Å below the defect", "top of band 2", "wall 0.8 Å below the defect", "top of band 3", "wall 0.8 Å above the defect", "top of band 4", "wall 2.3 Å above the defect", "top of band 5", "wall 3.9 Å above the defect", "defect deep in B"], "energies_eV": {"r²SCAN+rVV10": [0.0, -0.003, 2.057, 0.018, 1.868, -0.225, 1.602, -0.225, 1.868, 0.018, 2.079, -0.003, 0.0], "r²SCAN": [0.0, -0.004, 2.063, 0.02, 1.879, -0.218, 1.621, -0.218, 1.879, 0.02, 2.088, -0.004, 0.0], "PBEsol": [0.0, -0.002, 1.888, 0.013, 1.709, -0.203, 1.466, -0.203, 1.709, 0.014, 1.904, -0.002, 0.0], "LDA": [0.0, -0.002, 1.96, 0.013, 1.776, -0.212, 1.523, -0.212, 1.776, 0.013, 1.976, -0.002, 0.0], "HSE06": [0.0, -0.004, 2.03, 0.022, 1.857, -0.206, 1.608, -0.206, 1.857, 0.022, 2.058, -0.004, 0.0]}}, "in_r²SCAN+rVV10": {"clean_wall_energy_mJ_per_m2": 299, "single_domain": {"lattice_Å": {"a": 3.104, "c": 4.973}, "change_of_polarisation_as_the_wall_passes_by_Berry_phases_µC_per_cm2": 269.7}, "deep_in_A": {"a vacancy of N": {"distances_of_the_nearest_counter_ions_from_the_empty_site_Å": [1.93, 1.94, 1.94, 1.97, 3.09]}, "furthest_move_of_a_host_atom": "Al, by 0.07 Å"}, "deep_in_B": {"a vacancy of N": {"distances_of_the_nearest_counter_ions_from_the_empty_site_Å": [1.93, 1.94, 1.94, 1.97, 3.09]}, "furthest_move_of_a_host_atom": "Al, by 0.08 Å"}, "at_the_lowest_of_the_wall's_places": {"a vacancy of N": {"distances_of_the_nearest_counter_ions_from_the_empty_site_Å": [1.84, 1.9, 1.91, 2.06, 3.08]}, "furthest_move_of_a_host_atom": "Al, by 0.14 Å"}}, "from_the_last_filled_level_to_the_first_empty_one_on_the_k-mesh_deep_in_A_deep_in_B_and_at_the_lowest_place_eV": {"about": "The charged sheet bends the bands across this cell, which can narrow these by 1 eV or more, and in a squat cell its images can widen them. So they're neither the crystal's gap nor a lone defect's level.", "r²SCAN+rVV10": [4.13, 4.13, 4.06], "HSE06": [4.68, 4.68, 4.6], "with_the_walls_and_no_defect": {"r²SCAN+rVV10": 5.43, "HSE06": 6.19}}, "structure_in_r²SCAN+rVV10": {"about": "The atoms within 3.9 Å of the defect at the lowest of the wall's places, in Å from it.", "atoms": ["Al -0.548 -1.751 -0.005", "Al -0.592 0.920 -1.558", "Al 0.100 0.933 1.664", "Al 2.057 -0.006 0.004", "N 1.984 0.901 1.607", "N -2.460 -1.748 -0.004", "N -2.466 0.905 -1.517", "N 2.466 -1.783 0.007", "N 2.486 0.910 -1.533", "N 0.012 0.005 -3.066", "N 0.017 -2.665 -1.528", "Al -3.081 -0.007 -0.003", "N 0.014 2.681 -1.518", "N -0.457 -2.670 1.623", "N -0.473 2.677 1.619", "N -0.487 0.000 3.151", "N -2.958 0.913 1.625", "Al -0.584 -1.788 -3.094", "Al 1.906 -2.686 -1.540", "Al 1.911 0.001 -3.096", "Al 0.117 -1.787 3.171", "Al 1.905 2.706 -1.530", "Al -0.577 3.622 -0.005"]}, "run_times": ["r²SCAN+rVV10 relaxation of the unit cell in our DFT code, with starts or steps proposed by the learned potential PET-MAD, and its Berry phases (4 atoms): 26 s on 8 vCPUs (AMD EPYC).", "r²SCAN+rVV10 relaxations and elastic bands of a clean wall in our DFT code, with starts or steps proposed by the learned potential PET-MAD (60 atoms): 322 s on 8 vCPUs (AMD EPYC).", "r²SCAN+rVV10 single points in our DFT code, with a search for lower electronic states (60 atoms): 61 s on 8 vCPUs (AMD EPYC).", "r²SCAN+rVV10 relaxations and elastic bands of the clean wall in the defect's cell, in our DFT code, with starts or steps proposed by the learned potential PET-MAD (240 atoms): 3,493 s on 16 vCPUs (AMD EPYC).", "r²SCAN+rVV10 relaxations of the defect with the wall at one place, in our DFT code, with starts or steps proposed by the learned potential PET-MAD, 8 runs (239 atoms): 154 to 210 s each on 16 vCPUs (AMD EPYC, Intel Xeon).", "r²SCAN+rVV10 relaxations in our DFT code, where the defect's forms at the wall's places differed, from each other's: 7 s on 16 vCPUs (AMD EPYC).", "r²SCAN+rVV10 elastic bands of one step of the wall, in our DFT code, with starts or steps proposed by the learned potential PET-MAD, 5 runs (239 atoms): 985 to 2,060 s each on 16 vCPUs (AMD EPYC).", "r²SCAN+rVV10 elastic band in our DFT code, repeated with more images, with starts or steps proposed by the learned potential PET-MAD, 2 runs (239 atoms): 953 to 1,166 s each on 16 vCPUs (AMD EPYC, Intel Xeon).", "r²SCAN+rVV10 single points in our DFT code, with a search for lower electronic states, 2 runs (239 to 240 atoms): 378 to 4,827 s each on 16 vCPUs (AMD EPYC, Intel Xeon).", "r²SCAN relaxation of the unit cell in our DFT code, with starts or steps proposed by the learned potential PET-MAD, and its Berry phases (4 atoms): 22 s on 8 vCPUs (AMD EPYC).", "r²SCAN single points in our DFT code, with a search for lower electronic states, 2 runs (239 to 240 atoms): 759 to 807 s each on 16 vCPUs (Intel Xeon).", "PBEsol relaxation of the unit cell in our DFT code, with starts or steps proposed by the learned potential PET-MAD, and its Berry phases (4 atoms): 20 s on 8 vCPUs (AMD EPYC).", "PBEsol single points in our DFT code, with a search for lower electronic states, 2 runs (239 to 240 atoms): 165 to 821 s each on 16 vCPUs (AMD EPYC, Intel Xeon).", "LDA relaxation of the unit cell in our DFT code, with starts or steps proposed by the learned potential PET-MAD, and its Berry phases (4 atoms): 17 s on 8 vCPUs (AMD EPYC).", "LDA single points in our DFT code, with a search for lower electronic states, 2 runs (239 to 240 atoms): 189 to 511 s each on 16 vCPUs (AMD EPYC, Intel Xeon).", "HSE06 relaxation of the unit cell in our DFT code, with starts or steps proposed by the learned potential PET-MAD (4 atoms): 19 s on 8 vCPUs (AMD EPYC).", "HSE06 single points in our DFT code, with a search for lower electronic states (240 atoms): 85 s on one H200.", "HSE06 single points in our DFT code, with a search for lower electronic states (239 atoms): 163 s on one H100."]}